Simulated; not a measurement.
{"formula": "TlWBr3Cl3", "space_group": "Cm", "property": "magnetic ground state among collinear orders", "method": {"name": "r²SCAN+U+rVV10 (U = 3 eV on W)", "program": "dft", "known_error": "On oxides and halides with a U in our tests, it told rightly whether a magnet has a net moment or is an antiferromagnet in 158 of 184, missed measured ordered moments by 0.3 μB on average, and gave an order to 10 of 11 that really have none. Its competing phases and elements may have used any of our builds. Put on one zero, their energies agreed within 0.13 meV per atom in nine of ten, but about one magnetic run in fifty ended in another state."}, "notes": ["The moments are spins alone, and a site's is that within a sphere whose radius is about 0.4 of its atom's shortest bond. That holds only a third to three quarters of a 4d or 5d ion's spin.", "A label such as Br1 counts that element's sites, in the structure's order.", "The values with spin–orbit coupling rest on a further run, with no atom moved and the spins started along c. All the others leave it out.", "The magnetic orders were compared without spin–orbit coupling, which is strong on W, and can change which is lowest.", "A U can give moments to a compound with one d electron that really has none, as it does the metal SrVO₃, and VO₂, whose ions really pair.", "With a U, an order of the d orbitals can distort a crystal far more than it really does."], "caution": "Some of these results are doubtful; see the notes after them.", "structure": {"cell": {"a": 11.392, "b": 7.444, "c": 7.705, "beta": 130.34}, "sites": [["Tl", "2a", 0, 0, 0], ["W", "2a", 0.2518, 0, 0.7341], ["Br", "2a", 0.9728, 0, 0.4203], ["Br", "4b", 0.2133, 0.2421, 0.9234], ["Cl", "2a", 0.5114, 0, 0.0456], ["Cl", "4b", 0.2862, 0.2222, 0.5532]], "relaxed_in": "r²SCAN+U+rVV10 (U = 3 eV on W)", "starting_structure": "a calculated one, made by putting other elements into a structure from the Materials Project or the Crystallography Open Database and relaxing it with the learned potential PET-OMat"}, "values": {"magnetic_order": "antiferromagnetic", "kind_of_order_is_decided_in_this_method": true, "net_moment_μB_per_formula_unit": 0.0, "site_moments_μB": {"W": [0.65, -0.65], "Br1": [0.03, -0.03]}, "with_spin_orbit": {"sizes_of_spin_moments_μB": {"W": 0.63}}, "without_it_on_the_same_k_points": {"sizes_of_spin_moments_μB": {"W": 0.65}}, "list_of_orders": [{"order": "the ground state's order (spins opposed in half of the W–W pairs at 6.80 Å and half at 6.99 Å)", "energy_meV_per_magnetic_atom": -1.3}, {"order": "spins opposed in all of the W–W pairs at 6.80 Å and all at 6.99 Å", "energy_meV_per_magnetic_atom": -0.4}, {"order": "spins opposed in all of the W–W pairs at 6.80 Å and none at 6.99 Å", "energy_meV_per_magnetic_atom": -0.3}, {"order": "parallel spins", "energy_meV_per_magnetic_atom": 0}]}, "ground_state": {"method": "r²SCAN+U+rVV10", "program": "dft", "energy_above_hull_meV_per_atom": 39}, "notes_on_the_results": {"notes": ["By their coarse meshes of k-points, the list's energies can be several meV off.", "The crystal's relaxation began in space group R3m with 8 atoms in the primitive cell, and didn't keep that symmetry.", "Spins are opposed in half of the W–W pairs at 6.80 Å and in half at 6.99 Å. The spins form alternating (1 1 −1) layers, 5.4 Å apart. With its spins parallel, the net moment is 1.00 μB per formula unit, which counts the spin outside the spheres too.", "This is the lowest state found from ten collinear starts. The list's distances and energies, per W, are from rougher runs with fewer k-points, on the structure relaxed from parallel spins. With the full k-points, and relaxed only where that promised a gain, this state lies 1.3 meV per W below parallel spins. Relaxing this order promised next to no gain, so its structure is the one to which the parallel start relaxed. The list leaves out further states, from +0.2 up.", "The electrons with a U may settle in several states, and this is the lowest that a search found in this cell. The orbitals with a U have less symmetry than the starting structure, and the atoms were free to follow. A run that starts from free atoms' orbitals, with high parallel spins, ends instead in a metal. Before DFT's relaxation, which may have begun from a structure that a learned potential had relaxed, that lies 30 meV per atom above the lowest state that a search of the orbitals finds.", "The gap in r²SCAN+U+rVV10 may be too narrow, but a U on Mo or W can also open a gap in a crystal that is really a metal."]}}